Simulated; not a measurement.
{"formula": "KGdTe2", "space_group": "R-3m", "property": "relaxed structure and formation energy", "method": {"name": "r²SCAN+rVV10", "program": "dft", "known_error": "On compounds with a large volume per atom in our tests, it missed measured formation enthalpies by 0.06 eV per atom and volumes by 1.7% on average. Its competing phases and elements may have used any of our builds. Put on one zero, their energies agreed within 0.13 meV per atom in nine of ten, but about one magnetic run in fifty ended in another state."}, "notes": ["A learned potential took the relaxation's first steps, and DFT finished it. No distortion of lower symmetry was looked for, except any that an order of spins or orbitals brings, so the crystal may be unstable against one.", "The values with spin–orbit coupling rest on a further run, with no atom moved and the spins started along c. All the others leave it out.", "The hull is built from a list of measured and predicted phases of these elements, in the same method. Most of those were relaxed by a learned potential and then loosely by DFT, which in a few left the potential's cell as it was.", "The formation energy is relative to bcc K, ferromagnetic hcp Gd and trigonal Te.", "Our list of phases has no other structure of this formula, so none was compared.", "Its gap is called direct or indirect in the zone of the magnetic cell, which is twice as large as the crystal's primitive cell and folds its bands.", "The gap in r²SCAN+rVV10 is typically 20 to 30% too narrow, by our tests.", "With spin–orbit coupling a gap in r²SCAN+rVV10 is usually too narrow, so it needn't be nearer the real one than the gap without.", "r²SCAN+rVV10 can choose the wrong magnetic order, or give one to a crystal that really has none."], "values": {"formation_energy_eV_per_atom": -1.639, "energy_above_hull_meV_per_atom": 0, "cohesive_energy_eV_per_atom": 4.19, "band_gap_eV": 1.61, "gap_is_direct": true, "least_direct_gap_eV": 1.61, "density_g_per_cm3": 5.28, "volume_Å3_per_atom": 35.51, "magnetic_order": "antiferromagnetic", "kind_of_order_is_decided_in_this_method": true, "net_moment_μB_per_formula_unit": 0.0, "formation_energy_with_spin_orbit_eV_per_atom": -1.632, "band_gap_with_spin_orbit_eV": 1.35, "dimensions_of_bonding": 3, "is_polar": false, "nearest_neighbours_Å": {"Gd–Te": 3.12, "K–Te": 3.48}, "neighbours": {"K": "6 Te at 3.48 Å [KTe₆ octahedron, angles 80 to 100°]", "Gd": "6 Te at 3.12 Å [GdTe₆ octahedron]", "Te": "3 Gd at 3.12 Å and 3 K at 3.48 Å"}, "lowest_mixture_of_other_formulas": [{"formula": "Gd2Te3", "space_group": "Pnma", "share_of_atoms": 0.625, "formation_energy_eV_per_atom": -1.648, "structure_is_from": "the Materials Project"}, {"formula": "K2Te", "space_group": "Fm-3m", "share_of_atoms": 0.375, "formation_energy_eV_per_atom": -1.205, "structure_is_from": "the Materials Project"}], "energy_above_that_mixture_meV_per_atom": -157}, "measured": ["Measured at an unlisted temperature: a = 4.497 Å and c = 24.433 Å (Stöwe et al., Zeitschrift für anorganische und allgemeine Chemie 629, 1925, 2003; COD 1533759). The relaxed volume is 0.4% smaller. In the measured cell, the relaxed fractional coordinates put every atom within 0.01 Å of its measured place.", "Measured: volume 35.66 Å³/atom (diffraction)."], "structure": {"cell": {"a": 4.501, "c": 24.287}, "sites": [["K", "3a", 0, 0, 0], ["Gd", "3b", 0, 0, 0.5], ["Te", "6c", 0, 0, 0.2378]], "relaxed_in": "r²SCAN+rVV10", "before_relaxation": {"source": "a measured one from the Crystallography Open Database", "space_group": "R-3m", "cell": {"a": 4.497, "c": 24.433}, "sites": [["K", "3a", 0, 0, 0], ["Gd", "3b", 0, 0, 0.5], ["Te", "6c", 0, 0, 0.2374]]}}, "notes_on_the_results": {"notes": ["Through its 6 Te, Gd shares edges with 6 Gd. That count leaves out K.", "The relaxed crystal is itself among the listed phases, one from the Materials Project, and the Materials Project or the COD lists a sample in its space group."]}, "run_times": {"relaxation_and_ground_state": ["r²SCAN+rVV10 single point, 7 runs (spin-polarised): from 7 s (8 atoms, 49 k-points, light settings) to 16 s (4 atoms, 128 k-points, light settings) on 4 vCPUs, summing to 75 s.", "r²SCAN+rVV10 relaxation (4 atoms, 64 k-points, spin-polarised, 5 steps): 11 s on 4 vCPUs (Intel Xeon).", "r²SCAN+rVV10 relaxation, 2 runs (spin-polarised): 6 s (4 atoms, 256 k-points, 2 steps) and 24 s (8 atoms, 128 k-points, 4 steps) on 16 vCPUs.", "r²SCAN+rVV10 single point with band energies, 3 runs (8 atoms, 128 k-points, spin-polarised): from 11 s (bands at 21 k-points) to 20 s (bands at 96 k-points) on 16 vCPUs (AMD EPYC), summing to 42 s.", "r²SCAN+rVV10 single point with band energies (8 atoms, 24 k-points, bands at 11 k-points, spin-polarised): 23 s on 4 vCPUs (AMD EPYC).", "r²SCAN+rVV10+SOC single point with band energies, 2 runs (8 atoms, 24 k-points): 61 s (bands at 11 k-points) and 3.5 min (with a search for the band edges over many further k-points) on 16 vCPUs (AMD EPYC).", "Together these used 99 vCPU-minutes."]}}